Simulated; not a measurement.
{"formula": "Cs2GeSe3", "space_group": "C2/m", "property": "electric field gradients and quadrupole couplings", "method": {"name": "r²SCAN+rVV10", "program": "dft", "known_error": "In our tests on 74 crystals, 83 quadrupole couplings of various elements lay typically 10% from the measured ones, and within 25% four times in five, though small ones can be far off."}, "notes": ["The gradients are for atoms at rest. Vzz is the tensor's principal value of largest size. A coupling is the size of eQVzz/h, for the isotope's tabulated quadrupole moment Q (Stone, IAEA, INDC(NDS)-0833, 2021). A site's number counts its element's sites in the structure's order.", "The remaining notes are on the crystal's structure and ground state.", "The gap in r²SCAN+rVV10 is typically 20 to 30% too narrow, by our tests."], "caution": "The crystal's structure or ground state is in some doubt; see the notes after the results.", "structure": {"cell": {"a": 14.068, "b": 7.383, "c": 10.244, "beta": 123.53}, "sites": [["Cs", "4i", 0.0847, 0, 0.3615], ["Cs", "4i", 0.2991, 0, 0.1782], ["Ge", "4i", 0.3844, 0, 0.8168], ["Se", "4g", 0, 0.2582, 0], ["Se", "4i", 0.2053, 0, 0.7722], ["Se", "4i", 0.3941, 0, 0.6001]], "relaxed_in": "r²SCAN+rVV10", "starting_structure": "a calculated one from the Materials Project"}, "values": {"sites": {"Cs1": {"Vzz_1e21_V_per_m2": 7.85, "asymmetry": 0.06, "Vzz_axis": "at 42° to its shortest bond (to Se)", "isotope": "133Cs", "quadrupole_coupling_size_MHz": 0.651, "highest_NQR_line_MHz": 0.139}, "Cs2": {"Vzz_1e21_V_per_m2": 5.78, "asymmetry": 0.05, "Vzz_axis": "at 48° to its shortest bond (to Se)", "isotope": "133Cs", "quadrupole_coupling_size_MHz": 0.479, "highest_NQR_line_MHz": 0.103}, "Ge": {"Vzz_1e21_V_per_m2": -8.2, "asymmetry": 0.77, "isotope": "73Ge", "quadrupole_coupling_size_MHz": 38.8, "highest_NQR_line_MHz": 6.15}, "Se1": {"Vzz_1e21_V_per_m2": -33.4, "asymmetry": 0.5}, "Se2": {"Vzz_1e21_V_per_m2": 38.8, "asymmetry": 0.15}, "Se3": {"Vzz_1e21_V_per_m2": 40.6, "asymmetry": 0.11}}}, "ground_state": {"method": "r²SCAN+rVV10", "program": "dft", "energy_above_hull_meV_per_atom": 0, "magnetic_order": "none"}, "notes_on_the_results": {"notes": ["The remaining notes are on the crystal's structure and ground state.", "Learned potentials relaxed some other structures of this formula and put them higher, and DFT didn't calculate them, so one may still be lower."]}, "run_times": {"this_property": ["r²SCAN+rVV10 single point with electric field gradients (12 atoms, 100 k-points): 17 s on 16 vCPUs (AMD EPYC)."]}}